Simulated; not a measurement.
{"formula": "LaIr3P2", "space_group": "C2/m", "property": "core-level shift in X-ray photoemission", "of": {"line": "P 2p", "reference": "CoP, in space group 62"}, "method": {"name": "r²SCAN without spin–orbit coupling, with a core electron lifted to the Fermi level on one atom in a supercell of 54 atoms, and the valence electrons relaxed (ΔSCF). Our own script subtracts the reference crystal's result", "program": "VASP 6.6.1", "known_error": "In our tests on 43 lines of metals it missed the measured shifts by 0.3 eV on average, and Pd's and Pt's in intermetallics were about 0.6 too high."}, "notes": ["The sites of P are numbered as the structure lists them, and a value without a site is the mean over its atoms.", "A positive shift is a higher binding energy than the reference's. The initial-state part is from the level's depth in the ground state, and the screening part is positive where the hole is screened less well than in the reference. Satellites, vibrations and surfaces are left out.", "The level's depth is from the crystal's own cell, and the screening part from two runs of the supercell with the same settings, with the hole and without. There the hole's atom is a species of its own, and the others may have softer PAW files.", "The reference was calculated at its measured structure."], "values": {"binding_energy_from_the_fermi_level_eV": 129.81, "binding_energy_shift_eV": 0.31, "initial_state_part_eV": 0.13, "screening_part_eV": 0.18, "binding_energy_from_the_fermi_level_by_site_eV": {"P1": 129.86, "P2": 130.06, "P3": 129.51}, "binding_energy_shift_by_site_eV": {"P1": 0.36, "P2": 0.56, "P3": 0.01}, "initial_state_part_by_site_eV": {"P1": 0.2, "P2": 0.27, "P3": -0.09}, "screening_part_by_site_eV": {"P1": 0.16, "P2": 0.29, "P3": 0.1}, "counted_from": "the Fermi level", "reference_counted_from": "the Fermi level"}, "structure": {"cell": {"a": 16.052, "b": 3.949, "c": 9.805, "beta": 107.58}, "sites": [["La", "2a", 0, 0, 0], ["La", "4i", 0.1514, 0, 0.692], ["Ir", "2d", 0, 0.5, 0.5], ["Ir", "4i", 0.0475, 0, 0.3276], ["Ir", "4i", 0.2271, 0, 0.3972], ["Ir", "4i", 0.3263, 0, 0.0526], ["Ir", "4i", 0.364, 0, 0.7878], ["P", "4i", 0.2033, 0, 0.1356], ["P", "4i", 0.3641, 0, 0.5518], ["P", "4i", 0.4645, 0, 0.2256]], "relaxed_in": "r²SCAN", "starting_structure": "a calculated one from the Alexandria database"}, "ground_state": {"method": "r²SCAN", "program": "our DFT code", "energy_above_hull_meV_per_atom": 38, "magnetic_order": "none"}, "run_times": {"this_property": ["VASP, r²SCAN ground state with its core levels, 2 runs: 2.0 min (8 atoms, 924 k-points) and 46 min (18 atoms, 375 k-points) on 16 vCPUs (AMD EPYC).", "VASP, r²SCAN ΔSCF core-level binding energy from a ground state and a core-hole run, 4 runs: from 8.4 min (54 atoms, 30 k-points) to 20 min (64 atoms, 3×3×3 k-mesh) on 16 vCPUs, summing to 48 min.", "Together these used 25 vCPU-hours.", "Its runs, timed or not, include those on its reference."]}}